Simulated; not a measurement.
{"formula": "Co3Cr4(PO4)6", "space_group": "P-1", "property": "refractive index and optical absorption", "method": {"name": "r²SCAN+U by independent particles, moved to HSE06's gap, without excitons, local fields, phonons or spin–orbit coupling", "program": "dft", "known_error": "We have no test on magnets, and in our tests on 54 other crystals with direct gaps over 1.2 eV, it missed the refractive index measured below the gap by 3% on average."}, "notes": ["In a magnet one shift for all transitions is crude, and those within an ion's own shell, which colour many such crystals, are missing.", "The onsets share the error of HSE06's gap. In our tests on 44 magnetic insulators of 3d metals, HSE06 missed the measured gap, mostly an edge of absorption, by 0.7 eV on average, and was usually too wide.", "The remaining notes are on the crystal's structure and ground state.", "In our tests on oxides, the gap in r²SCAN with a U missed measured ones by 0.5 eV on average, and was about as often too wide as too narrow.", "r²SCAN+U can choose the wrong magnetic order, or give one to a crystal that really has none."], "values": {"refractive_index_at_long_wavelengths": 1.82, "electronic_permittivity": 3.3, "refractive_index_at_589_nm": 1.85, "refractive_index_at_589_nm_by_polarisation": {"at 51° from a": 1.82, "at 33° from c": 1.86, "at 7° from b": 1.87}, "birefringence_at_long_wavelengths": 0.042, "birefringence_at_589_nm": 0.046, "abbe_number": 37, "onset_of_direct_absorption_at_1_per_μm_eV": 4.24, "onset_above_band_gap_eV": 0.26, "onset_of_direct_absorption_at_10_per_μm_eV": 5.22, "direct_absorption_at_589_nm_per_μm": 0, "efficiency_of_an_ideal_solar_cell_0.5_μm_thick_by_direct_absorption_percent": 0.0}, "structure": {"cell": {"a": 6.296, "b": 7.875, "c": 9.274, "alpha": 105.27, "beta": 108.17, "gamma": 101.89}, "sites": [["Co", "1a", 0, 0, 0], ["Co", "2i", 0.2982, 0.814, 0.2956], ["Cr", "2i", 0.05, 0.7155, 0.5233], ["Cr", "2i", 0.3807, 0.4586, 0.1086], ["P", "2i", 0.0953, 0.5963, 0.8337], ["P", "2i", 0.22, 0.1462, 0.7655], ["P", "2i", 0.3905, 0.2352, 0.3665], ["O", "2i", 0.0083, 0.1847, 0.6544], ["O", "2i", 0.0714, 0.548, 0.6543], ["O", "2i", 0.1212, 0.7925, 0.9171], ["O", "2i", 0.1204, 0.5351, 0.16], ["O", "2i", 0.2076, 0.9467, 0.7028], ["O", "2i", 0.2205, 0.2003, 0.9399], ["O", "2i", 0.2474, 0.2875, 0.4652], ["O", "2i", 0.2657, 0.0374, 0.2373], ["O", "2i", 0.3159, 0.5428, 0.9185], ["O", "2i", 0.3709, 0.7595, 0.5087], ["O", "2i", 0.4459, 0.3699, 0.283], ["O", "2i", 0.4517, 0.2679, 0.7693]], "relaxed_in": "r²SCAN+U (U = 2.3 eV on Co and 1 eV on Cr)", "starting_structure": "a calculated one from the Materials Project"}, "ground_state": {"method": "r²SCAN+U", "program": "dft", "energy_above_hull_meV_per_atom": 0, "magnetic_order": "antiferromagnetic"}, "notes_on_the_results": {"notes": ["Every transition is moved up by 1.22 eV, which makes the least direct gap 3.99 eV, as in HSE06. That is also its band gap, to within 0.02 eV.", "The transition across r²SCAN+U's least direct gap is weak: its Kane energy 2|p|²/m is 0.01 eV, as a mean over polarisations. That is summed over the 2 transitions within about 0.03 eV of the lowest. The first transition at that point whose mean Kane energy is 1 eV or more lies 2.62 eV higher.", "Some polarisation reaches 1 per μm at 4.09 eV, and at 4.39 eV all of them do, a spread of 0.31 eV. The first polarisation lies at 51° from a and the last at 47° from a, 66° apart. In between, the strongest absorption falls back to 1.9 per μm, at 4.20 eV.", "Up to 11 eV, the mean ε₂, smoothed, has peaks of 2.3 at 7.0 eV and 2.2 at 8.3 eV."]}, "run_times": {"this_property": ["HSE06 single point with band energies (74 atoms, 6 k-points, bands at 3 k-points, spin-polarised): 1.7 min on 32 vCPUs (AMD EPYC).", "r²SCAN+U single point with independent-particle optics (74 atoms, 48 k-points, 257 empty bands, spin-polarised): 54 min on 32 vCPUs (AMD EPYC).", "r²SCAN+U single point with independent-particle optics (74 atoms, 48 k-points, 1 k-point for the optics, 176 empty bands, spin-polarised): 20 min on 16 vCPUs (AMD EPYC).", "Together these used 35 vCPU-hours."]}}